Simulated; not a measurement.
{"formula": "Mg2Cu2Au3", "space_group": "Cmmm", "property": "optical response and colour of a metal", "method": {"name": "r²SCAN", "program": "dft", "known_error": "In our tests on 21 metals, its reflectance near 633 nm missed the measured one by 4 percentage points in the median, but by 19 to 28 in copper, TiN and AuAl₂, and in an earlier test by 38 in VN."}, "notes": ["The spectrum is that of independent particles, without local fields or spin–orbit coupling. The free electrons' damping isn't calculated, but taken as 0.1 eV. The transitions between bands are smeared by 0.1 eV, and their lifetimes, which would smooth peaks and dips, are left out.", "A reflectance is a flat surface's at normal incidence, and the colour is that of its mirror reflection in daylight. They and ε are means over polarisations. The film is free-standing and has that mean ε, and the sunlight is AM1.5G. The sphere is far smaller than the wavelength, and a value for a range is a mean over photon energy.", "r²SCAN puts the filled d bands of Cu and Au too high, so any transitions from them begin too low, in a true metal by some tenths of an eV.", "The lowest plasmon is taken as the first energy at which ε₁ rises through zero with an ε₂ under 2, or under 5 if that zero is sharp."], "structure": {"cell": {"a": 3.858, "b": 19.629, "c": 2.947}, "sites": [["Mg", "4i", 0, 0.079, 0], ["Cu", "4i", 0, 0.215, 0], ["Au", "2c", 0.5, 0, 0.5], ["Au", "4j", 0, 0.3404, 0.5]], "relaxed_in": "r²SCAN", "starting_structure": "a calculated one from the Alexandria database"}, "values": {"unscreened_plasma_energy_of_free_electrons_eV": 7.68, "least_unscreened_plasma_energy_over_polarisations_eV": 7.01, "polarisation_of_plasmon_and_onset": "along a", "lowest_plasmon_eV": null, "interband_onset_eV": null, "reflectance_percent": {"450 nm": 69, "550 nm": 73, "633 nm": 78, "650 nm": 79}, "permittivity_at_633_nm": {"ε1": -17, "ε2": 11}, "interband_ε2": {"0.5 eV": 56, "0.75 eV": 29, "1 eV": 19, "1.25 eV": 21, "1.5 eV": 13, "2 eV": 10, "3 eV": 5.6, "5 eV": 4.3}, "plasmonic_quality_−ε1/ε2_at_633_nm": 1.5, "colour_CIELAB": {"L*": 89, "a*": 2, "b*": 4, "C*": 5}, "sunlight_absorbed_by_an_opaque_piece_percent": 20, "daylight_through_a_10_nm_film_percent": 33, "width_of_hyperbolic_range_eV": 0.0, "absorption_of_a_small_sphere_in_water_um2_per_um3": {"400 to 700 nm": 20, "700 to 1350 nm": 2.5}, "mean_interband_ε2_from_800_to_2500_nm": 25}, "ground_state": {"method": "r²SCAN", "program": "dft", "energy_above_hull_meV_per_atom": 89, "magnetic_order": "none"}, "notes_on_the_results": {"notes": ["The free electrons' plasma energy is 7.68 eV (8.1 along a, 7.0 along b and 7.9 along c). The plasmon is given for light polarised along a, where the crystal conducts best. That polarisation's ε₁ first rises through zero at 7.84 eV, but with an ε₂ of 2.4 that is too damped to count as a plasmon. With such a loss a zero counts only if its width is under a fifth of its energy, and this one's width is 6.57 eV. That polarisation has no plasmon up to 22 eV.", "For light polarised along a, the ε₂ of the transitions between bands is already over 1 at 0.3 eV, the lowest energy that is looked at, so no onset is given.", "At 633 nm, depending on the polarisation, it reflects 82% along a, 75% along b and 78% along c, a contrast of 7 points.", "Between 0.5 and 5 eV, a small sphere of it in water absorbs with its most prominent peak at 3.96 eV, where its cross-section for each volume is 93 μm² per μm³ and ε is −2.6 + 4.1i for the polarisation that absorbs most. The sphere's plasmon needs ε₁ near −3.5 and a small ε₂.", "From 7.84 eV to 8 eV, the highest that is looked at, ε₁ is negative for one polarisation and positive for another. But to count as hyperbolic it has to be larger in size than ε₂ in both, and no such range is 0.05 eV wide. Within that stretch it comes nearest at 7.99 eV, where ε is 0.12 + 2.4i along a, 0.02 + 2.4i along b and −0.13 + 2.3i along c."]}, "run_times": {"this_property": ["r²SCAN single point with independent-particle optics (7 atoms, 576 k-points, 95 bands, k·p interpolation between the k-points): 2.1 min on 4 vCPUs (Intel Xeon)."]}}